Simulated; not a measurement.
{"series": "The residual resistivity of Cu (fcc) with Si on sites of Cu", "what_changes": "their number", "about": "These values are gathered from the members' own records, and the series may have further members that aren't given here. A pair of members is compared in the methods that have both. The methods disagree on it if two put it in opposite orders, each by more than any stated margin, and it's otherwise too close to tell if one is within that margin. Signs are counted likewise. A percentage is null where the mean size is within the margin. Agreement between methods doesn't show that they're right.", "quantities": [{"quantity": "the residual resistivity, in µΩ·cm", "methods_and_checks": ["The Kubo–Greenwood formula on plane-wave DFT in VASP, with our own extrapolation from an added scattering rate η to none, in three random supercells of about 200 sites, with their atoms at rest after relaxations by a learned potential and then PBEsol. The cells' scatter leaves a value unsure by several per cent or more, in all the methods alike, so close members' order is unsure. We didn't calculate whether a crystal would hold so much disorder. We compared about 680 of our results with about 3 defects for each 100 sites, in PBEsol, with the dilute limit by another method and program, which they needn't match exactly. In hosts with ample carriers, about 530 defects with no spin gave a median of 0.99 times that limit, with four fifths between 0.78 and 1.22 times, and all between 0.3 and 2.5. Another 70 weak scatterers, whose limit is under 5 µΩ·cm, gave 0.8 to 2.3 times, and 34 that were run with spin 0.2 to 1.9. In semimetals and other hosts with few carriers, 46 gave 0.1 to 3.3 times. That leaves out the cases that we call unresolved and ten whose guests lay in another place, and no larger amount was compared. The functionals share these errors, so their spread is no bound on them. This method narrowly passed its lab check on crystals. r²SCAN (or PBEsol, for three with moments) was off by a factor of 1.32 on average, where our limit for passing is 1.35, against the measured residual resistivities of 21 crystals with 2 to 26% of vacancies or solutes. It gave 0.6 to 1.3 times the measured value, but 3.5 times for one nitride whose perfect crystal is unstable. It put in the right order all ten pairs that differ only in amount, and whose measured values differ by over 20%. None had interstitials or exchanged atoms, and none was of NiAl, TiN, Ru, Mo, Rh or Ir."], "members": [{"member": "2.9 for each 100 of all its sites", "r²SCAN": 7.9, "PBEsol": 7.5, "LDA": 7.5}, {"member": "5.8 for each 100 of all its sites", "r²SCAN": 15.5, "PBEsol": 14.6, "LDA": 14.5}, {"member": "12.0 for each 100 of all its sites", "r²SCAN": 28.5, "PBEsol": 26.8, "LDA": 26.7}], "agreement": {"margin": 2.0, "all methods": {"on_each_member's_sign": {"agree": 3, "disagree": 0}, "on_each_pair's_order": {"agree": 3, "disagree": 0}}, "PBEsol against r²SCAN": {"on_each_member's_sign": {"agree": 3, "disagree": 0}, "on_each_pair's_order": {"agree": 3, "disagree": 0}, "mean_difference": -1.0, "mean_absolute_difference_as_percent_of_the_mean_size": 5.8, "mean_absolute_difference_in_changes_between_members_as_percent_of_their_mean_size": 6.3}, "LDA against r²SCAN": {"on_each_member's_sign": {"agree": 3, "disagree": 0}, "on_each_pair's_order": {"agree": 3, "disagree": 0}, "mean_difference": -1.07, "mean_absolute_difference_as_percent_of_the_mean_size": 6.2, "mean_absolute_difference_in_changes_between_members_as_percent_of_their_mean_size": 6.8}}}]}